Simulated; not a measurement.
{"formula": "Si2ON2", "space_group": "Cmc2_1", "property": "a dopant's or impurity's charge states, levels and formation energy", "of": {"defect": "F on O's site"}, "series": ["Guests on O's site in Si2ON2 (Cmc2_1)", "F on O's site in different crystals"], "results": {"r²SCAN": {"method": {"name": "r²SCAN supercell at one k-point, searched from several starting structures in PBEsol, corrected for its size, and set against HSE06's band edges, with the energies of the states that are stable or nearly so from a larger supercell of 160 atoms", "program": "VASP 6.6.1 for the supercells and the alignment of the band edges, and our DFT code for the host's permittivities, gap in HSE06 and competing phases, with our own scripts for the search, the relaxations and the size correction", "known_error": "As it's run here, 16 levels of single donors were 0.12 eV from measured ones on average, or 39% of their mean depth. It gave no value for 4 more, which may be the harder ones. The tests of the method as it's run here weren't blind: the calculation, and our rules for which values count, were refined after results on those cases had been seen, though nothing was fitted to them. With earlier builds and no larger supercell, a blind test missed our pass mark on 20 donors, whose depths were 0.15 eV from measured ones on average (75% of the mean depth). Formation energies were checked only for 8 interstitial 3d metals in Si, and were 0.43 eV (16%) from measured ones on average, and mostly too low.", "formation_energies": "They are VASP's, all lowered by 0.10 eV, which is our DFT code's difference from it on single points at a charge of +1, each with its own elements. That is because VASP's PAW files here are lighter."}, "values": {"host_band_gap_in_HSE06_eV": 6.62, "stable_charges": [1, -1], "further_charges_may_be_stable": true, "transition_levels": [{"charges": "+1/-1", "above_valence_band_eV": 3.86, "below_conduction_band_eV": 2.75}], "formation_energy_with_fermi_level_at_valence_band_top_eV": {"+1": -1.83, "0": 2.7, "-1": 5.9}, "formation_energy_with_fermi_level_in_mid_gap_eV": 1.48, "growth_for_these_energies": {"favours_the_defect": "most", "chemical_potentials_from_elements_at_0_K_eV": {"F": -4.32, "O": -4.66}, "in_equilibrium_with": ["elemental Si", "solid Si₃N₄ from the Materials Project", "solid SiNF from our own calculations"]}}, "bader_charges": {"method": "Bader's partition of r²SCAN's density in our DFT code, on VASP's structures and spins, in units of e. They are usually much smaller than formal charges.", "by_the_cell's_charge": {"+1": {"guest": -0.93, "atom_that_it_replaces": -1.7, "nearest_neighbours": [{"element": "Si", "count": 2, "mean_charge": 3.23, "in_the_perfect_crystal": 3.26}]}, "−1": {"guest": -0.89, "atom_that_it_replaces": -1.7, "nearest_neighbours": [{"element": "Si", "count": 1, "mean_charge": 2.58, "in_the_perfect_crystal": 3.26}]}, "−2": {"guest": -0.89, "atom_that_it_replaces": -1.7, "nearest_neighbours": [{"element": "Si", "count": 1, "mean_charge": 2.57, "in_the_perfect_crystal": 3.26}]}}}, "second_code": {"method": "Our DFT code repeated the stable states in r²SCAN as single points on VASP's structures and spins, with its own PAW files and its own energies of the elements. It then searched each for a lower electronic state, with the spin free and the atoms held. The structures, the band edges, any change in a larger supercell and any hydrogen-like estimate are taken from the first calculation, so those aren't checked.", "levels_above_valence_band": {"(+1/−1)": {"VASP_eV": 3.86, "dft_eV": 3.89, "difference_as_percent_of_the_gap": 0.4}}, "formation_energy_from_the_elements_in_mid_gap": {"VASP_eV": 1.93, "dft_eV": 1.83, "difference_as_percent": -5.2}, "search_by_charge": {"+1": "It found no state more than 0.05 eV lower.", "−1": "It found no state more than 0.05 eV lower.", "−2": "It found no state more than 0.05 eV lower."}}, "g0w0": {"method": "Our DFT code ran G₀W₀ from r²SCAN, without spin–orbit coupling, on the host's own cell, with a k-mesh of 3×3×3, and on the defect's closed shells, with the supercell's 80 sites and one k-point. A closed shell's quasiparticle gives the level with the atoms held, and our own code corrects that for the cell's size, taking its charge as a point. VASP's energy of the relaxation that follows is added where an electron leaves, and subtracted where one arrives. A level that takes several electrons at once is the mean of its steps. These levels weren't converged in the cell's size or checked against measurements, and a d or f level can depend strongly on the functional from which G₀W₀ starts.", "host's_gap_eV": 7.62, "levels": {"(+1/−1)": {"r²SCAN's_level_as_percent_of_HSE06's_gap": 58, "G₀W₀'s_level_above_its_valence_band_eV": 4.42, "as_percent_of_its_gap": 58, "steps": [{"from_charge": 1, "to_charge": 0, "G₀W₀'s_level_with_the_atoms_held_eV": 7.25, "r²SCAN's_relaxation_energy_eV": 1.97, "change_in_a_larger_supercell_eV": 0.01}, {"from_charge": -1, "to_charge": 0, "G₀W₀'s_level_with_the_atoms_held_eV": 1.59, "r²SCAN's_relaxation_energy_eV": 1.98, "change_in_a_larger_supercell_eV": -0.03}]}}}}, "HSE06": {"method": {"name": "HSE06 supercell at one k-point, with the atoms relaxed from where r²SCAN left them after a search in PBEsol, and corrected for its size, with r²SCAN's changes of energy in a larger supercell of 160 atoms", "program": "Our DFT code, after the semilocal runs in VASP 6.6.1, with our own scripts for the search, the relaxations and the size correction", "known_error": "As it's run here, 19 levels of single donors were 0.10 eV from measured ones on average, or 32% of their mean depth. It gave no value for 1 more, which may be the harder ones. The tests of the method as it's run here weren't blind: the calculation, and our rules for which values count, were refined after results on those cases had been seen, though nothing was fitted to them. With an earlier build of VASP, no larger supercell and the atoms held, a blind test missed our pass mark on 20 donors, whose depths were 0.13 eV from measured ones on average (59% of the mean depth)."}, "values": {"host_band_gap_eV": 6.6, "stable_charges": [1, -1], "further_charges_may_be_stable": true, "transition_levels": [{"charges": "+1/-1", "above_valence_band_eV": 3.87, "below_conduction_band_eV": 2.73}]}}, "DD-RSH-CAM": {"method": {"name": "DD-RSH-CAM supercell at one k-point, with the atoms relaxed from where r²SCAN left them after a search in PBEsol, and corrected for its size, with r²SCAN's changes of energy in a larger supercell of 160 atoms", "program": "Our DFT code, after the semilocal runs in VASP 6.6.1, with our own scripts for the search, the relaxations and the size correction", "known_error": "As it's run here, 20 levels of single donors were 0.15 eV from measured ones on average, or 50% of their mean depth, and mostly too deep. The tests of the method as it's run here weren't blind: the calculation, and our rules for which values count, were refined after results on those cases had been seen, though nothing was fitted to them. With an earlier build of VASP, no larger supercell and the atoms held, a blind test missed our pass mark on 17 donors, whose depths were 0.19 eV from measured ones on average (79% of the mean depth)."}, "values": {"host_band_gap_eV": 8.13, "stable_charges": [1, -1], "further_charges_may_be_stable": true, "transition_levels": [{"charges": "+1/-1", "above_valence_band_eV": 5.09, "below_conduction_band_eV": 3.04}]}}}, "agreement": "The functionals r²SCAN, HSE06 and DD-RSH-CAM agree that this defect can turn positive (a donor level) or negative (an acceptor level), and that it is stable at a charge of +1 and −1. A level counts here however deep it is, and needn't dope the crystal. Further charges may be stable in each. The one level that can be compared is (+1/−1): r²SCAN, HSE06 and DD-RSH-CAM put it 58%, 59% and 63% of the way up their gaps, and differ by 5% of the gap. These results aren't independent: the hybrids start from r²SCAN's structures and spins, or from each other's, and try no other charge, and r²SCAN takes HSE06's band edges.", "formation_energy_from_the_elements_in_mid_gap": {"about": "The guest comes from its element at 0 K, and any atom that it replaces returns to its own, so no compound limits their chemical potentials. The Fermi level is in the middle of HSE06's gap, and each method has its own lowest charge there. The elements have r²SCAN's structures and magnetic orders in each method, but for weak moments and moves worth under 0.05 eV, and any change that r²SCAN found in a larger supercell is added in each. Unless it's noted otherwise, the r²SCAN and rev-vdW-DF2 values are VASP's, shifted by our DFT code's difference from it on single points in r²SCAN. The HSE06 value comes from the same code and supercells as its levels, with no dispersion forces. The rev-vdW-DF2 value comes from single points in VASP on r²SCAN's structures and spins, at each charge within 0.5 eV of the lowest in r²SCAN. HSE06's and rev-vdW-DF2's formation energies haven't been checked against measurements.", "r²SCAN": {"program": "VASP, shifted towards our DFT code", "charge": 1, "energy_eV": 1.83}, "HSE06": {"program": "our DFT code", "charge": 1, "energy_eV": 1.86, "by_charge_with_fermi_level_at_valence_band_top_eV": {"+1": -1.44, "−1": 6.3}}, "rev-vdW-DF2": {"program": "VASP, shifted towards our DFT code", "charge": 1, "energy_eV": 1.92}, "agreement": {"on_the_sign": "they agree", "spread_eV": 0.09, "spread_as_percent_of_the_mean_size": 5}}, "explaining_quantities": {"about": "These are for the first supercell, and the charges that came out stable, except those whose energy is only an estimate. Each functional relaxes from the last one's structure, and stops once it's predicted to gain under 8 meV more (16 in r²SCAN, after its first step), so distances may be a few hundredths of an Å off its own minimum, or still the last one's. One k-point can split bonds that should be equal, by as much as 6% for a soft centre in a narrow gap, and so a splitting of that size doesn't show a real distortion. A guest's move off its site may be false too. Orbitals are Kohn–Sham ones at the supercell's one k-point, which misses the band edges, and count from that functional's own valence-band top with no correction for the cell's charge, so they aren't transition levels. The nearest atoms needn't all be bonded.", "host_band_edges_on_r²SCAN's_structure_with_the_mean_potentials_aligned": {"r²SCAN": {"valence_band_top_eV": 0.0, "conduction_band_bottom_eV": 5.63}, "HSE06": {"valence_band_top_eV": -0.72, "conduction_band_bottom_eV": 5.9}}, "host_static_permittivity_in_r²SCAN_principal_values": [5.4, 6.1, 6.5], "r²SCAN": {"moments_and_shares": "within VASP's atomic spheres", "nearest_atoms_of_the_replaced_atom_Å": {"Si": [1.62, 1.63]}, "by_charge": {"+1": {"no_atom_moved_in_this_functional": true, "nearest_atoms_Å": {"Si": [1.79, 1.79]}, "guest_off_its_site_Å": 0.05, "largest_move_of_a_host_atom_Å": 0.17, "the_cell's_moment_μB": 0, "highest_filled_orbital": {"eV": -0.2, "percent_on_the_guest": 0}, "lowest_empty_orbital": {"eV": 5.74, "percent_on_the_guest": 8}}, "-1": {"nearest_atoms_Å": {"Si": [1.81, 2.32]}, "guest_off_its_site_Å": 1.53, "largest_move_of_a_host_atom_Å": 0.44, "the_cell's_moment_μB": 0, "highest_filled_orbital": {"eV": 0.92, "percent_on_the_guest": 22}, "lowest_empty_orbital": {"eV": 5.49, "percent_on_the_guest": 4}}, "-2": {"is_settled": false, "nearest_atoms_Å": {"Si": [1.79, 2.38]}, "guest_off_its_site_Å": 1.59, "largest_move_of_a_host_atom_Å": 0.53, "the_cell's_moment_μB": 1, "moment_on_the_guest_μB": 0.01, "highest_filled_orbital": {"eV": 4.58, "percent_on_the_guest": 4}, "lowest_empty_orbital": {"eV": 5.85, "percent_on_the_guest": 3}}}}, "HSE06": {"moments_and_shares": "Hirshfeld's and Voronoi's, in our DFT code", "nearest_atoms_of_the_replaced_atom_Å": {"Si": [1.62, 1.62]}, "by_charge": {"+1": {"nearest_atoms_Å": {"Si": [1.78, 1.79]}, "guest_off_its_site_Å": 0.06, "largest_move_of_a_host_atom_Å": 0.18, "the_cell's_moment_μB": 0, "highest_filled_orbital": {"eV": -0.22, "percent_on_the_guest": 0}, "lowest_empty_orbital": {"eV": 6.68, "percent_on_the_guest": 14}}, "-1": {"nearest_atoms_Å": {"Si": [1.79, 2.33]}, "guest_off_its_site_Å": 1.53, "largest_move_of_a_host_atom_Å": 0.44, "the_cell's_moment_μB": 0, "highest_filled_orbital": {"eV": 1.01, "percent_on_the_guest": 13}, "lowest_empty_orbital": {"eV": 6.41, "percent_on_the_guest": 3}}, "-2": {"is_settled": false, "nearest_atoms_Å": {"Si": [1.78, 2.37]}, "guest_off_its_site_Å": 1.57, "largest_move_of_a_host_atom_Å": 0.52, "the_cell's_moment_μB": 1, "moment_on_the_guest_μB": 0.02, "highest_filled_orbital": {"eV": 5.05, "percent_on_the_guest": 3}, "lowest_empty_orbital": {"eV": 6.74, "percent_on_the_guest": 3}}}}, "DD-RSH-CAM": {"moments_and_shares": "Hirshfeld's and Voronoi's, in our DFT code", "nearest_atoms_of_the_replaced_atom_Å": {"Si": [1.61, 1.61]}, "by_charge": {"+1": {"nearest_atoms_Å": {"Si": [1.77, 1.77]}, "guest_off_its_site_Å": 0.05, "largest_move_of_a_host_atom_Å": 0.17, "the_cell's_moment_μB": 0, "highest_filled_orbital": {"eV": -0.24, "percent_on_the_guest": 0}, "lowest_empty_orbital": {"eV": 8.31, "percent_on_the_guest": 12}}, "-1": {"nearest_atoms_Å": {"Si": [1.71], "N": [2.45]}, "guest_off_its_site_Å": 1.61, "largest_move_of_a_host_atom_Å": 0.46, "the_cell's_moment_μB": 0, "highest_filled_orbital": {"eV": 1.25, "percent_on_the_guest": 10}, "lowest_empty_orbital": {"eV": 8.18, "percent_on_the_guest": 3}}, "-2": {"is_settled": false, "nearest_atoms_Å": {"Si": [1.74, 2.38]}, "guest_off_its_site_Å": 1.61, "largest_move_of_a_host_atom_Å": 0.53, "the_cell's_moment_μB": 1, "moment_on_the_guest_μB": 0.02, "highest_filled_orbital": {"eV": 5.51, "percent_on_the_guest": 3}, "lowest_empty_orbital": {"eV": 8.45, "percent_on_the_guest": 3}}, "-4": {"is_settled": false, "nearest_atoms_Å": {"Si": [1.73], "N": [2.43]}, "guest_off_its_site_Å": 1.61, "largest_move_of_a_host_atom_Å": 1.78, "the_cell's_moment_μB": 1, "moment_on_the_guest_μB": 0.01, "highest_filled_orbital": {"eV": 5.12, "percent_on_the_guest": 2}, "lowest_empty_orbital": {"eV": 7.63, "percent_on_the_guest": 2}}}}}, "structure": {"host": {"relaxed_in": "r²SCAN", "relaxed_by": "our DFT code", "cell": {"a": 8.885, "b": 5.501, "c": 4.856}, "sites": [["Si", "8b", 0.1768, 0.1507, 0], ["O", "4a", 0, 0.2111, 0.0515], ["N", "8b", 0.2182, 0.1241, 0.6551]], "starting_structure": "a measured one from the Crystallography Open Database"}, "defect_in_r²SCAN": {"supercell_vectors_Å": [[8.885, -5.501, 0.0], [-8.885, -5.501, 0.0], [0.0, -5.501, -9.712]], "the_16_nearest_atoms_from_the_guest_by_charge_Å": {"+1": [["Si", 1.74, -0.34, -0.22], ["Si", -1.74, -0.34, -0.22], ["N", 2.47, 0.96, 0.57], ["N", -2.47, 0.96, 0.57], ["N", 1.94, -1.82, 0.56], ["N", -1.94, -1.82, 0.56], ["N", 1.96, -0.44, -1.88], ["N", -1.96, -0.44, -1.88], ["O", 0.0, -2.25, -2.36], ["O", 0.0, -2.29, 2.45], ["Si", 1.58, -1.96, 2.24], ["Si", -1.58, -1.96, 2.25], ["N", 1.93, -0.44, 2.98], ["N", -1.93, -0.44, 2.98], ["Si", 1.57, -1.97, -2.64], ["Si", -1.57, -1.97, -2.64]], "-1": [["Si", -0.95, -1.45, 0.49], ["Si", 1.51, -1.66, 0.57], ["N", -2.12, -0.36, 1.31], ["N", -1.6, -1.73, -1.15], ["O", 0.2, 2.03, -1.69], ["N", -2.3, 1.03, -1.14], ["N", 2.53, -0.39, 1.31], ["Si", -2.59, 1.12, 0.56], ["N", 2.07, -1.78, -1.11], ["N", 2.67, 0.98, -1.12], ["Si", -2.59, -0.51, -1.86], ["Si", -1.38, 2.27, -1.88], ["N", -1.74, 2.43, 1.3], ["Si", 3.02, 1.1, 0.56], ["Si", 1.79, 2.24, -1.88], ["N", 2.15, 2.38, 1.31]], "-2, not settled": [["Si", -0.79, -1.52, 0.51], ["Si", 1.48, -1.78, 0.54], ["N", -2.12, -0.44, 1.26], ["O", 0.26, 1.95, -1.75], ["N", -1.54, -1.78, -1.17], ["N", -2.26, 0.96, -1.18], ["Si", -2.55, 1.04, 0.51], ["N", 2.61, -0.49, 1.24], ["N", 2.18, -1.86, -1.17], ["N", 2.75, 0.9, -1.17], ["N", -1.69, 2.35, 1.26], ["Si", -1.32, 2.2, -1.92], ["Si", -2.52, -0.59, -1.9], ["Si", 3.1, 0.99, 0.51], ["N", 2.23, 2.29, 1.26], ["Si", 1.86, 2.16, -1.92]]}}}, "notes": {"on all the methods": ["Charges from +1 to −5 were calculated, in a supercell of 80 atoms whose images lie 10.4 Å apart. There, at one mean-value k-point, away from Γ, VASP relaxed 96 defect structures with PBEsol, and then, with r²SCAN, the best at each charge that the defect held. A relaxation stops, often at its first step in the second functional, once it is predicted to gain under 4 meV more in the first or 8 meV in the second (16 after its first step), and that gain is counted. One that runs out of steps may have up to 50 meV left. The size correction (after Kumagai and Oba) uses a static permittivity of 5.4 to 6.5 by axis. Of the structures in PBEsol, 60 began from random distortions, at charges of +1, −1, −2, −3 and −4, and one of these came to no usable end. Where PBEsol left other forms near the best there, the lowest few were relaxed in r²SCAN too. Last, five in PBEsol began from the best structure of a nearby charge. That stage, with its finds carried to nearby charges, lowered the first supercell's own state by 0.07 eV at −1.", "Only the nearest neighbours are listed, so longer bonds may be left out.", "Every value leaves out spin–orbit coupling, which in r²SCAN hardly changes the host's gap.", "The host was relaxed with its symmetry kept. On a coarser k-mesh that both codes took, VASP's gap with the supercell's PAW files differs from our DFT code's in HSE06 by +0.005 eV (+0.1%), and in DD-RSH-CAM by +0.015 eV (+0.2%).", "DD-RSH-CAM's share of exact exchange comes from the electronic permittivity in r²SCAN, and wasn't made self-consistent. Fitted to the screening in the random-phase approximation on r²SCAN's bands, its inverse range is 1.41 Å⁻¹.", "The search can still miss a lower structure. In 91 settled defects of a random sample, twelve further random starting structures at each charge that they held lowered the least energy at some Fermi level by over 0.1 eV in 11, in r²SCAN's first supercell. The median of those falls was 0.4 eV (17% of the gap), and the largest 1.9 eV. Counting unstable charges too, 27 of 424 states fell by over 0.1 eV. This record's values include no such further random structures.", "At a charge of −1, the stage with random starts replaced the search's earlier state, for a gain of under 0.5 eV. That earlier state didn't go on to any larger supercell or hybrid, where it could be the lower. ", "To scale any error here, 0.1 eV is 1.5% of this crystal's gap in HSE06. The tests and other runs of ours that the methods' notes cite mostly used earlier builds of the programs."], "on r²SCAN": ["Aligned by the mean electrostatic potential, HSE06's valence-band top lies 0.72 eV below r²SCAN's, and its conduction-band bottom 0.27 eV above r²SCAN's, whose gap is 5.63 eV with the supercell's settings. Unless it is said below, a deep level stays put while those edges move, so its depth changes by that edge's shift.", "With r²SCAN, VASP also relaxed the states that are stable or nearly so in a larger supercell, of 160 atoms whose images lie 13.2 Å apart, and corrected them likewise. That changed their energies by −0.02 eV at +1, −0.01 eV at 0, −0.03 eV at −1 and −0.03 eV at −2. The results include those changes, while the structures are the first cell's. Any other charge takes the change of the nearest one that was repeated. Counting from the valence-band top, the first cell alone gave (+1/−1) at 3.87 eV; (−1/−2) at 6.50 eV. Not all of that is settled.", "The level (+1/−1) takes more than one electron at once (negative U), and there the charge 0 lies 0.66 eV higher.", "At a charge of +1, it has 2 Si at 1.79 Å, where O had 2 Si at 1.62 Å. At a charge of −1, it has 1 Si at 1.81 Å, where O had 2 Si at 1.62 Å (of which 1 Si is now 2.32 Å away), and lies 1.5 Å off the site. At a charge of −2, with one unpaired electron and 51% of the atoms' spin on two Si and one N, it has 1 Si at 1.79 Å, where O had 2 Si at 1.62 Å (of which 1 Si is now 2.38 Å away), and lies 1.6 Å off the site.", "At a charge of −3 it or the atoms near it can rearrange, but the best such structure that was found misses being stable by 0.30 eV where it comes nearest: it has 1 Si at 1.80 Å, where O had 2 Si at 1.62 Å (of which 1 Si is now 2.46 Å away), and lies 1.6 Å off the site, and one O atom has moved 1.1 Å away from the defect's site.", "At a charge of −5 at least one starting structure didn't settle, or moved atoms too far out for this cell, and is left out. At a charge of −3 the search's last stage found a form 0.5 eV lower in PBEsol. It isn't counted, since it moved atoms too far out for this cell, may have distorted the crystal as a whole, or didn't settle in r²SCAN, so such a state isn't ruled out, and the energy and levels at that charge may be off by as much.", "A charge more negative than −1 would be unusual for this defect, and isn't counted. Its last electrons may be trapped on the host's atoms beside it. Whether a charge more negative than −1 is stable isn't known, since that turns on an energy that this method can't give.", "These numbers aren't settled, and are only for information. With the Fermi level at the valence-band top, the formation energy came out at 12.40 eV at a charge of −2, 19.32 eV at −3, 26.00 eV at −4 and 33.66 eV at −5. Counted from the valence-band top, the runs put the level (−1/−2) at 6.50 eV.", "F₂, N₂ and O₂ are taken as no richer than at 1000 K and 1 bar, and all else is at 0 K. With the Fermi level less than 1.83 eV above the valence-band top, or less than 0.71 eV below the conduction-band bottom, its energy is below zero, so it would form until it had pushed the Fermi level back.", "HSE06 often makes so wide a gap too narrow, by a few tenths of an eV or, in the widest, by over 2 eV, so levels may lie further from one edge or both than is given, and one just inside the true gap may be missed. The edges' error also passes into the formation energies of charged states, and of those with a shallow or localised carrier.", "The chemical potentials rest on energies at 0 K in r²SCAN, by our DFT code, of the elements, the host and any competing phases, each relaxed within its symmetry and searched for lower magnetic states in small cells. Those phases were picked from lists of known and predicted crystals by earlier calculations and learned potentials' estimates, so one may have been missed. Unmeasured cells that seem to be only the host with a little of the guest weren't counted.", "The potentials depend on a compound of which our lists have no measured structure. If it isn't really so stable, the defect would usually cost less.", "Between the charges +1 and −1 this F's Bader charge changes by only 0.04 e, so the carriers that make that difference probably lie mostly on the host's atoms.", "Between the charges −1 and −2 this F's Bader charge changes by only 0.01 e, so the carriers that make that difference probably lie mostly on the host's atoms."], "on HSE06": ["Our DFT code then relaxed the perfect cell and seven of the defect's structures in HSE06, on the same lattice. The perfect cell's atoms hardly moved. The valence-band top and the gap of 6.60 eV are HSE06's by our DFT code for the crystal's own cell, whose atoms were relaxed likewise, but on a k-mesh and with its symmetry kept. That narrowed the gap by 0.02 eV.", "The study in r²SCAN has these doubts. A charge more negative than −1 would be unusual for this defect, and isn't counted. Its last electrons may be trapped on the host's atoms beside it. Whether a charge more negative than −1 is stable isn't known, since that turns on an energy that this method can't give. The hybrid started only from its structures, so a level beside a charge of −2 isn't settled here either.", "At each structure's end our DFT code searched for a lower electronic state, with the net spin free. The atoms were held in that search, so it can miss a state that is lower only once they have moved. For the states that count it found none more than 0.03 eV lower.", "With r²SCAN, VASP also relaxed the states that are stable or nearly so in a larger supercell, of 160 atoms whose images lie 13.2 Å apart, and corrected them likewise. That changed their energies by −0.02 eV at +1, −0.01 eV at 0, −0.03 eV at −1 and −0.03 eV at −2. HSE06 wasn't run in that cell, and its energies at those charges are given the same changes. Any other charge takes the change of the nearest one that was repeated.", "As the Fermi level rises through the gap, the defect's charge seems to go from +1 to −1, then −2. (+1/−1) lies 3.87 eV above the valence-band top and 2.73 eV below the conduction-band bottom. It takes more than one electron at once (negative U), and there the charge 0 lies 0.64 eV higher. (−1/−2) isn't settled, and came out 6.50 eV above the valence-band top and 0.10 eV below the conduction-band bottom.", "Counting from the valence-band top, the study from r²SCAN's energies, in HSE06's gap of 6.62 eV on r²SCAN's structure, has (+1/−1) at 3.86 eV; (−1/−2) at 6.50 eV. Not all of that study's levels are settled.", "At a charge of +1, it has 2 Si at 1.78 Å, where O had 2 Si at 1.62 Å. At a charge of −1, it has 1 Si at 1.79 Å, where O had 2 Si at 1.62 Å (of which 1 Si is now 2.33 Å away), and lies 1.5 Å off the site. At a charge of −2, with one unpaired electron and 50% of the atoms' spin on two Si, it has 1 Si at 1.78 Å, where O had 2 Si at 1.62 Å (of which 1 Si is now 2.37 Å away), and lies 1.6 Å off the site.", "At a charge of −3 it can rearrange, but the best such structure that was found misses being stable by 0.27 eV where it comes nearest: it has 1 Si at 1.79 Å, where O had 2 Si at 1.62 Å (of which 1 Si is now 2.45 Å away), and lies 1.5 Å off the site, and one O atom has moved 1.1 Å away from the defect's site.", "The defect's own relaxation in HSE06 gained 0.01 eV at +1, 0.01 eV at 0, 0.01 eV at −1, 0.01 eV at −2, 0.01 eV at −3, 0.02 eV at −4 and 0.01 eV at −5.", "At a charge of −5 at least one starting structure didn't settle, or moved atoms too far out for this cell, and is left out. At a charge of −3 the search's last stage found a form 0.5 eV lower in PBEsol. It isn't counted, since it moved atoms too far out for this cell, may have distorted the crystal as a whole, or didn't settle in r²SCAN, so such a state isn't ruled out, and the energy and levels at that charge may be off by as much. That near the conduction-band bottom, and at so high a charge, (−1/−2) may not lie in the gap at all, given the error of the correction for the cell's size.", "HSE06 often makes so wide a gap too narrow, by a few tenths of an eV or, in the widest, by over 2 eV, so levels may lie further from one edge or both than is given, and one just inside the true gap may be missed."], "on DD-RSH-CAM": ["Our DFT code then relaxed the perfect cell and seven of the defect's structures in DD-RSH-CAM, on the same lattice. The perfect cell's atoms moved by up to 0.09 Å, which gained 0.27 eV, and the defect's structures were given the same moves beforehand. The valence-band top and the gap of 8.13 eV are DD-RSH-CAM's by our DFT code for the crystal's own cell, whose atoms were relaxed likewise, but on a k-mesh and with its symmetry kept. That narrowed the gap by 0.09 eV. DD-RSH-CAM's share of exact exchange falls from 100% at short range to 31% at long range, which is the inverse of the crystal's electronic permittivity, and is half way between at 0.3 Å.", "The study in r²SCAN has these doubts. A charge more negative than −1 would be unusual for this defect, and isn't counted. Its last electrons may be trapped on the host's atoms beside it. Whether a charge more negative than −1 is stable isn't known, since that turns on an energy that this method can't give. The hybrid started only from its structures, so a level beside a charge of −2 isn't settled here either.", "At each structure's end our DFT code searched for a lower electronic state, with the net spin free. The atoms were held in that search, so it can miss a state that is lower only once they have moved. For the states that count it found none more than 0.03 eV lower.", "With r²SCAN, VASP also relaxed the states that are stable or nearly so in a larger supercell, of 160 atoms whose images lie 13.2 Å apart, and corrected them likewise. That changed their energies by −0.02 eV at +1, −0.01 eV at 0, −0.03 eV at −1 and −0.03 eV at −2. DD-RSH-CAM wasn't run in that cell, and its energies at those charges are given the same changes. Any other charge takes the change of the nearest one that was repeated.", "As the Fermi level rises through the gap, the defect's charge seems to go from +1 to −1, then −2, then −4. (+1/−1) lies 5.09 eV above the valence-band top and 3.04 eV below the conduction-band bottom. It takes more than one electron at once (negative U), and there the charge 0 lies 0.36 eV higher. (−1/−2) isn't settled, and came out 7.66 eV above the valence-band top and 0.47 eV below the conduction-band bottom. (−2/−4) isn't settled, and came out 8.08 eV above the valence-band top and 0.05 eV below the conduction-band bottom. It takes more than one electron at once (negative U), and there the charge −3 lies 0.25 eV higher.", "Counting from the valence-band top, the study from r²SCAN's energies, in HSE06's gap of 6.6 eV, has (+1/−1) at 3.86 eV; (−1/−2) at 6.50 eV. That puts (+1/−1) 2.75 eV and (−1/−2) 0.11 eV below HSE06's conduction-band bottom. Not all of that study's levels are settled.", "At a charge of +1, it has 2 Si at 1.77 Å, where O had 2 Si at 1.61 Å. At a charge of −1, it has 1 Si at 1.71 Å, where O had 2 Si at 1.61 Å (of which 1 Si is now 2.45 Å away), and lies 1.6 Å off the site. At a charge of −2, with one unpaired electron and 51% of the atoms' spin on two Si, it has 1 Si at 1.74 Å, where O had 2 Si at 1.61 Å (of which 1 Si is now 2.38 Å away), and lies 1.6 Å off the site. At a charge of −4, with one unpaired electron and 62% of the atoms' spin on four Si, it has 1 Si at 1.73 Å, where O had 2 Si at 1.61 Å (of which 1 Si is now 2.48 Å away), and lies 1.6 Å off the site, and one O atom has moved 1.8 Å off its site.", "At a charge of −3 it can rearrange, but the best such structure that was found misses being stable by 0.25 eV where it comes nearest: it has 1 Si at 1.74 Å, where O had 2 Si at 1.61 Å (of which 1 Si is now 2.49 Å away), and lies 1.6 Å off the site, and one O atom has moved 1.1 Å away from the defect's site.", "The defect's own relaxation in DD-RSH-CAM gained 0.01 eV at +1, 0.05 eV at 0, 0.09 eV at −1, 0.05 eV at −2, 0.09 eV at −3, 0.20 eV at −4 and 0.23 eV at −5.", "The following capture's numbers are only for information, and aren't settled, since one of its two states isn't counted as stable. At a charge of −1 the defect can capture a hole from the valence-band top, which frees 4.73 eV. The atoms then rearrange, by 10.7 amu^½ Å in mass-weighted distance, and give 2.91 eV to phonons, so the emission peaks at 1.82 eV. Of that relaxation, 0.29 eV is the correction for the cell's size, mostly for the ions' polarisation beyond it. The motion and its forces are only those within the cell. An atom moves by 1.5 Å or more, even to the nearest copy of the final structure. By the forces that set off that motion, the phonons' mean energy is 53 meV, and so the Huang–Rhys factor is 55. That makes the band 0.92 eV wide at half its height in the cold, and 1.05 eV at 300 K. The two states' parabolas cross 0.28 eV up, which is the classical barrier to capture without light. Any error in DD-RSH-CAM's gap passes into these energies. This capture is at the level (0/−1), 4.73 eV above the valence-band top and 3.40 eV below the conduction-band bottom. That isn't among the levels above, since the state at a charge of 0 misses being stable by 0.36 eV where it comes nearest. In that state, with one unpaired electron and 55% of the atoms' spin on one Si, it has 1 Si at 1.56 Å, where O had 2 Si at 1.61 Å (of which 1 Si is now 2.89 Å away), and one Si atom has moved 1.2 Å away from the defect's site.", "At a charge of −5 at least one starting structure didn't settle, or moved atoms too far out for this cell, and is left out. At a charge of −3 the search's last stage found a form 0.5 eV lower in PBEsol. It isn't counted, since it moved atoms too far out for this cell, may have distorted the crystal as a whole, or didn't settle in r²SCAN, so such a state isn't ruled out, and the energy and levels at that charge may be off by as much. That near the conduction-band bottom, and at so high a charge, (−2/−4) may not lie in the gap at all, given the error of the correction for the cell's size.", "In our tests on oxides of Zn, Cd or main-group metals, DD-RSH-CAM's gap was usually wider than the measured one, in nine of them by 0.7 eV on average. So this gap may be too wide, and levels may lie nearer one edge or both than is given."]}, "run_times": ["HSE06 single point, with a search for lower states, in our DFT code (80 atoms): 199 s on 8 vCPUs (AMD EPYC).", "HSE06 relaxation, with a search for lower states, in our DFT code (80 atoms): 94 s on 8 vCPUs (AMD EPYC).", "HSE06 band edges of the host in our DFT code (10 atoms): 11 s on 16 vCPUs (AMD EPYC).", "HSE06 relaxation of the host's own cell in our DFT code (10 atoms): 100 s on 8 vCPUs (Intel Xeon).", "HSE06 band edges of the host in our DFT code (10 atoms): 27 s on 8 vCPUs (Intel Xeon).", "HSE06 relaxation, with a search for lower states, in our DFT code, 7 runs (80 atoms): 12 to 22 s each on one H200.", "DD-RSH-CAM single point, with a search for lower states, in our DFT code (80 atoms): 254 s on 8 vCPUs (AMD EPYC).", "DD-RSH-CAM relaxation, with a search for lower states, in our DFT code (80 atoms): 207 s on 8 vCPUs (AMD EPYC).", "DD-RSH-CAM band edges of the host in our DFT code (10 atoms): 16 s on 16 vCPUs (AMD EPYC).", "DD-RSH-CAM relaxation of the host's own cell in our DFT code (10 atoms): 52 s on 8 vCPUs (AMD EPYC).", "DD-RSH-CAM band edges of the host in our DFT code (10 atoms): 79 s on 8 vCPUs (Intel Xeon).", "DD-RSH-CAM relaxation, with a search for lower states, in our DFT code, 7 runs (80 atoms): 19 to 29 s each on one H200.", "DD-RSH-CAM single point, with a search for lower states, in our DFT code (80 atoms): 17 s on one H200.", "HSE06 single point of a reference in our DFT code, 2 runs (2 atoms): 5 to 10 s each on 8 vCPUs (AMD EPYC).", "r²SCAN single point, with a search for lower states, in our DFT code, 4 runs (80 atoms): 34 to 85 s each on 8 vCPUs (AMD EPYC, Intel Xeon).", "r²SCAN single point of a reference in our DFT code, 2 runs (2 atoms): 5 to 12 s each on 8 vCPUs (AMD EPYC).", "G₀W₀ of the host in our DFT code (10 atoms): 15 s on 16 vCPUs (AMD EPYC).", "G₀W₀ of a doped supercell in our DFT code, 2 runs (80 atoms): 111 to 118 s each on 16 vCPUs (Intel Xeon)."]}